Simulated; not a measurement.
{"series": "Loss of Me-amd from MMe2(Me-amd) as a radical, in the gas", "what_changes": "the central atom, M", "about": "These values are gathered from the members' own records, and the series may have further members that aren't given here. A pair of members is compared in the methods that have both. The methods disagree on it if two put it in opposite orders, each by more than any stated margin, and it's otherwise too close to tell if one is within that margin. Signs are counted likewise. A percentage is null where the mean size is within the margin. Agreement between methods doesn't show that they're right.", "quantities": [{"quantity": "the reaction's enthalpy at 298 K, in kJ/mol", "methods_and_checks": ["Single points, in Gaussian bases, on PBE0-D3(BJ) structures, with shared vibrational and spin–orbit terms. CCSD(T) is in a triple-zeta basis, with MP2's correction to quadruple zeta. A member may never have been made. The check that follows covers only the members that are marked as within it. On 36 measured main-group bond enthalpies (nearly all to H, halogens or alkyls, and none of them to Ga or In), ωB97M-V is off by a mean of 10 kJ/mol (3.1%), and passes the marks that were set beforehand."], "members": [{"member": "BMe2(Me-amd)", "note": "The DFT code warned of Me-amd in CCSD(T) (reference not lowest), so that method's value is less sure.", "ωB97M-V": 501.6, "PBE0-D3(BJ)": 488.7, "r²SCAN-D4": 462.7, "ωB97M(2)": 506.9, "CCSD(T)": 500.4}, {"member": "AlMe2(Me-amd)", "note": "The DFT code warned of Me-amd in CCSD(T) (reference not lowest), so that method's value is less sure.", "ωB97M-V": 505.5, "PBE0-D3(BJ)": 480.0, "r²SCAN-D4": 473.3, "ωB97M(2)": 505.2, "CCSD(T)": 501.6}, {"member": "GaMe2(Me-amd)", "note": "The DFT code warned of Me-amd in CCSD(T) (reference not lowest), so that method's value is less sure.", "ωB97M-V": 401.8, "PBE0-D3(BJ)": 391.0, "r²SCAN-D4": 382.9, "ωB97M(2)": 414.8, "CCSD(T)": 414.5}, {"member": "InMe2(Me-amd)", "note": "The DFT code warned of Me-amd in CCSD(T) (reference not lowest), so that method's value is less sure.", "ωB97M-V": 353.9, "PBE0-D3(BJ)": 337.3, "r²SCAN-D4": 328.7, "ωB97M(2)": 363.6, "CCSD(T)": 359.3}], "agreement": {"margin": 4.0, "all methods": {"on_each_member's_sign": {"agree": 4, "disagree": 0}, "on_each_pair's_order": {"agree": 5, "disagree": 1}}, "PBE0-D3(BJ) against ωB97M-V": {"on_each_member's_sign": {"agree": 4, "disagree": 0}, "on_each_pair's_order": {"agree": 5, "disagree": 0, "too_close_to_tell": 1}, "mean_difference": -16.5, "mean_absolute_difference_as_percent_of_the_mean_size": 3.7, "mean_absolute_difference_in_changes_between_members_as_percent_of_their_mean_size": 8.6}, "r²SCAN-D4 against ωB97M-V": {"on_each_member's_sign": {"agree": 4, "disagree": 0}, "on_each_pair's_order": {"agree": 5, "disagree": 0, "too_close_to_tell": 1}, "mean_difference": -28.8, "mean_absolute_difference_as_percent_of_the_mean_size": 6.5, "mean_absolute_difference_in_changes_between_members_as_percent_of_their_mean_size": 12.1}, "ωB97M(2) against ωB97M-V": {"on_each_member's_sign": {"agree": 4, "disagree": 0}, "on_each_pair's_order": {"agree": 5, "disagree": 0, "too_close_to_tell": 1}, "mean_difference": 6.92, "mean_absolute_difference_as_percent_of_the_mean_size": 1.6, "mean_absolute_difference_in_changes_between_members_as_percent_of_their_mean_size": 8.0}, "CCSD(T) against ωB97M-V": {"on_each_member's_sign": {"agree": 4, "disagree": 0}, "on_each_pair's_order": {"agree": 5, "disagree": 0, "too_close_to_tell": 1}, "mean_difference": 3.25, "mean_absolute_difference_as_percent_of_the_mean_size": 1.3, "mean_absolute_difference_in_changes_between_members_as_percent_of_their_mean_size": 10.2}}}]}